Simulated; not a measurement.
{"formula": "AgCdAlTe3", "space_group": "Cm", "property": "point defect", "of": {"defect": "Ag on Cd's site"}, "method": {"name": "r²SCAN+rVV10 supercell at one k-point, searched from several starting structures in PBEsol, corrected for its size, and set against HSE06's band edges", "program": "VASP 6.6.1, with our DFT code for the band edges and the permittivity, and pydefect 0.10.1 for the correction"}, "notes": ["Charges from +1 to −3 were calculated, in a supercell of 48 atoms whose images lie 10.9 Å apart. There, at one mean-value k-point, away from Γ, VASP relaxed 15 defect structures with PBEsol, and then, with r²SCAN+rVV10, the best at each charge that the defect held. A relaxation stops, often at its first step in the second functional, once it is predicted to gain under 4 meV more in the first or 8 meV in the second, and that gain is counted. One that runs out of steps may have up to 50 meV left. The size correction (after Kumagai and Oba) uses a static permittivity of 9.8 to 10.3 by axis.", "Only the nearest neighbours are listed, so longer bonds may be left out.", "The remaining notes are on the crystal's structure and ground state.", "r²SCAN+rVV10 puts Cu's and Ag's filled d levels too high, so such a compound's gap is typically 0.6 to 1.1 eV too narrow, and can close."], "caution": "Some of these results are doubtful; see the notes after them.", "values": {"stable_charges": null, "transition_levels": null, "formation_energy_with_fermi_level_at_valence_band_top_eV": null, "formation_energy_with_fermi_level_in_mid_gap_eV": null}, "structure": {"cell": {"a": 14.828, "b": 4.427, "c": 6.434, "beta": 115.74}, "sites": [["Ag", "2a", 0, 0, 0], ["Cd", "2a", 0.3283, 0, 0.3257], ["Al", "2a", 0.6595, 0, 0.6421], ["Te", "2a", 0.1602, 0, 0.8833], ["Te", "2a", 0.5014, 0, 0.2558], ["Te", "2a", 0.8242, 0, 0.5899]], "relaxed_in": "r²SCAN+rVV10", "starting_structure": "a calculated one, made by putting other elements into a structure from the Materials Project or the Crystallography Open Database and relaxing it with the learned potential PET-OMat"}, "ground_state": {"method": "r²SCAN+rVV10", "program": "our DFT code", "energy_above_hull_meV_per_atom": 20, "magnetic_order": "none"}, "notes_on_the_results": {"notes": ["The band edges are HSE06's, by our DFT code, 1.3 eV apart. Aligned by the mean electrostatic potential, HSE06's valence-band top lies 0.30 eV below r²SCAN+rVV10's, and its conduction-band bottom 0.12 eV above r²SCAN+rVV10's, whose gap is 0.90 eV with the supercell's settings. These values leave out spin–orbit coupling, which narrows the ground state's gap by 0.07 eV. Unless it is said below, a deep level stays put while those edges move, so its depth changes by that edge's shift.", "The defect's levels aren't settled, since at a charge of −3 the whole cell rearranged. Started from the same rearrangement, the perfect supercell gains nothing that matters in PBEsol, so the rearrangement is the defect's own, and reaches too far for this cell.", "The study goes on without counting those runs of the defect, so none of the numbers below is settled. That leaves no calculated state at a charge of −3, though one there may be stable. It may lie far lower, so any formation energy below may be far too high, and any charge beyond those that were calculated is a guess. As the Fermi level rises through the gap, the defect's charge goes from 0 to −1. (0/−1) lies 0.14 eV above the valence-band top and 1.19 eV below the conduction-band bottom.", "At a charge of −1, it has 4 Te at 2.75 Å, where Cd had 4 Te at 2.79 to 2.86 Å. At a charge of 0, with one unpaired electron and 52% of the atoms' spin on five Te and one Ag, it has 4 Te at 2.72 to 2.76 Å, where Cd had 4 Te at 2.79 to 2.86 Å.", "Formation energy, not settled: −0.14 eV with the Fermi level in mid-gap (0.39 eV at the valence-band top and −0.80 eV at the conduction-band bottom), under the conditions of growth that favour the defect most, with chemical potentials, counted from the elements at 0 K, of −0.12 eV for Ag and −1.03 eV for Cd, in equilibrium with elemental Te, solid CdTe from the Materials Project and solid Ag₂Te from the Materials Project. Under the conditions that favour it least, it costs 0.22 eV more. Where the energy is below zero, the defect would form until it had moved the Fermi level. These energies put the crystal 20 meV per atom above its competing phases of other formulas, which is within the functional's error, so it is taken as level with them, which narrows the chemical potentials' range or fixes them.", "At a charge of −3 at least one starting structure didn't settle, or rearranged the whole cell, and is left out. Where Ag has a partly filled d or f shell, its levels are less sure, since r²SCAN misplaces such a shell.", "These further numbers aren't settled. A state at a charge of −3 isn't counted, since the whole cell rearranged. If it is counted, then by r²SCAN+rVV10's own states, at +1, 0, −1 and −3, the uncounted state at a charge of −3 misses being stable by 0.82 eV. At a charge of 0 the search for a trapped hole found one that is bound by 0.13 eV, but only 16% of it lies on its leading atom. The distortion that traps the hole costs 0.07 eV, so that its light would peak at 1.12 eV."], "on_the_method": {"known_error": "This sort of defect wasn't checked systematically, but donors' levels deeper than 0.1 eV were 0.4 eV from measured ones on average, and anion vacancies' 0.6 eV; formation energies were 0.5 eV off for Schottky and Frenkel pairs, nearly all in halides, and a like calculation of neutral oxygen vacancies was 0.8 eV off."}}, "run_times": {"this_property": ["Our DFT code, r²SCAN single point, 2 runs (6 atoms): 5 s (48 k-points) and 29 s (192 k-points) on 4 vCPUs.", "Our DFT code, r²SCAN single point with band energies (6 atoms, 135 k-points, bands at 164 k-points): 17 s on 16 vCPUs (Intel Xeon).", "Our DFT code, r²SCAN single point with band energies (6 atoms, 135 k-points, bands at 21 k-points): 22 s on 4 vCPUs (Intel Xeon Platinum 8488C).", "Our DFT code, HSE06 single point with band energies (6 atoms, 72 k-points, bands at 2 k-points): 77 s on 16 vCPUs (AMD EPYC).", "Our DFT code, HSE06 single point (6 atoms, 72 k-points): 59 s on 16 vCPUs (AMD EPYC).", "Our DFT code, r²SCAN single point with band energies (6 atoms, 135 k-points, bands at 4 k-points): 14 s on 4 vCPUs (AMD EPYC).", "Our DFT code, r²SCAN DFPT Γ-point phonons, permittivity and Born charges with their ground state (6 atoms, 135 k-points, further k-points of its own for the field's response): 66 s on 16 vCPUs (AMD EPYC).", "pydefect, finite-size charge corrections, 25 runs: 1 to 6 s each on 4 vCPUs (AMD EPYC), summing to 58 s.", "Its runs, timed or not, include those on the perfect crystal, and any on an element, but not those behind its hull of competing phases."]}}